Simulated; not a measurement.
{"formula": "YZrCu2", "space_group": "P4/mmm", "property": "plasma frequency and Fermi velocity", "method": {"name": "r²SCAN", "program": "The DFT code and BoltzTraP2 26.3.1", "known_error": "In our tests on 28 metals, its plasma frequencies missed the measured ones by 13% in the median and were mostly too high, most of all in the magnets Fe and FeSn, at 1.7 and 2.6 times the measured."}, "notes": ["BoltzTraP2 interpolated the bands from 144 irreducible k-points. The sums over the Fermi surface are at 300 K, without spin–orbit coupling. The plasma frequency is Drude's, unscreened. All electrons are taken to have one mean free path λ, which isn't calculated. Correlations that make electrons heavier are left out.", "These are the figures of the magnetic order that is given, and can change much with that order."], "caution": "The crystal's structure or ground state is in some doubt; see the notes after the results.", "values": {"plasma_frequency_eV": 3.61, "rms_fermi_velocity_1e5_m_per_s": 3.68, "resistivity_times_mean_free_path_1e-16_ohm_m2": 15.6, "lowest_plasma_frequency_eV": 2.74, "highest_plasma_frequency_eV": 3.98, "resistivity_times_mean_free_path_along_best_axis_1e-16_ohm_m2": 13.0, "resistivity_times_mean_free_path_along_worst_axis_1e-16_ohm_m2": 26.6}, "structure": {"cell": {"a": 3.356, "c": 6.749}, "sites": [["Y", "1a", 0, 0, 0], ["Zr", "1b", 0, 0, 0.5], ["Cu", "2h", 0.5, 0.5, 0.2851]], "relaxed_in": "r²SCAN", "starting_structure": "a calculated one from the Alexandria database"}, "ground_state": {"method": "r²SCAN", "program": "dft", "energy_above_hull_meV_per_atom": 53, "magnetic_order": "antiferromagnetic", "kind_of_order_is_decided_in_this_method": false}, "notes_on_the_results": {"notes": ["The plasma frequency is 3.98 eV in the ab plane and 2.74 along c, with a root mean square of 3.61. On their own k-mesh, these sums have 0.70 states per eV and atom at the Fermi level.", "The resistivity times λ is 13.0 × 10⁻¹⁶ Ω m² in the ab plane and 26.6 along c, with a harmonic mean of 15.6.", "The remaining notes are on the crystal's structure and ground state.", "The magnetic order is undecided, since the lowest states are too close to rank with confidence. DFT often gives a metal weak moments that the real one lacks, so this one's may not be real."]}, "run_times": {"this_property": ["r²SCAN single point with band energies, 3 runs (8 atoms, 1,452 k-points, spin-polarised): from 21 s (bands at 63 k-points) to 35 s (bands at 320 k-points) on 16 vCPUs (AMD EPYC), summing to 89 s.", "BoltzTraP2, band interpolation and Boltzmann transport, 2 runs (8 atoms, 14 bands): 8 s (63 irreducible k-points) and 10 s (144 irreducible k-points) on 4 vCPUs (Intel Xeon).", "Together these used 25 vCPU-minutes."]}}